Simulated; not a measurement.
{"material": "amorphous Sr₀.₈La₀.₂O₀.₈N₀.₂ on monolayer MoS₂", "family": "amorphous insulators on monolayer channels", "design": {"channel": "MoS2", "host": "Sr", "guest": "La", "share": 0.2, "nitrogen": 0.2}, "what": "one cell of amorphous Sr₀.₈La₀.₂O₀.₈N₀.₂", "formula": "La10Sr40N10O40", "method": "Quenched from the melt with the learned potential PET-MAD, which also gave the vibrations, and relaxed with its cell in r²SCAN (our DFT code). The gap with vibrations is from one snapshot, so its difference from the gap at rest is noisy. A gap is at Γ. It passes over one filled level for every 20 anions, and up to as many empty ones that are spread over fewer than ten atoms. The optical permittivity is from r²SCAN in VASP.", "check_against_measurements": {"summary": "This method failed its check, against 20 barriers for holes by photoemission on MoS₂ and WS₂ of one or more layers. A change of insulator was 1.31 eV off (root mean square), where 0.5 was allowed and predicting no change gives 1.28. The values were 1.0 eV off, and the worst, one each of TiO₂ and ZnO, 2.5 eV. Three changes of channel on silica were 0.95 eV off, against 0.57. Six conduction edges by internal photoemission were from 0.4 eV too low to 1.4 eV too high. These figures are from before hydrogen was tethered to the anions in the melt. The channel's gap, which the barrier for electrons subtracts, is unchecked, as are the density, the permittivity and the bonds.", "properties": {}}, "caveats": ["By our own rule, a cell is partly crystallised if its cations' strongest Bragg peak is over half a perfect crystal's. Glassy ones have 0.15 to 0.4 of it, and some lie between.", "The hybrid's gaps of these glasses can miss those of real films by about 2 eV either way. Silica's is 9.9 eV against a measured 8.9 (Afanas'ev and Stesmans, 2000)."], "quench_ps": 13.8, "partly_crystallised": false, "gap_ev": {"r2scan": 0.956, "hse06": 1.537, "dielectric_dependent_pbe0": 2.167, "dielectric_dependent_pbe0_with_vibrations": 2.116}, "cations": {"La": {"anions_around": 5.2, "median_bond_angstrom": 2.436}, "Sr": {"anions_around": 4.8, "median_bond_angstrom": 2.522}}, "largest_force_left_ev_angstrom": 0.014, "structure_from_learned_potential": {"lattice_angstrom": [[12.886, 0.0, 0.0], [0.0, 12.886, 0.0], [0.0, 0.0, 12.886]], "sites_fractional": [["La", 0.5822, 0.3616, 0.1205], ["O", 0.2871, 0.3398, 0.6391], ["N", 0.4943, 0.4977, 0.2207], ["Sr", 0.4278, 0.839, 0.2291], ["Sr", 0.2136, 0.5557, 0.5722], ["Sr", 0.5482, 0.6322, 0.0905], ["Sr", 0.0789, 0.4087, 0.1814], ["Sr", 0.4504, 0.9501, 0.7312], ["O", 0.4504, 0.8241, 0.8741], ["O", 0.2547, 0.4018, 0.2591], ["O", 0.1923, 0.2387, 0.8478], ["Sr", 0.7727, 0.1374, 0.1285], ["O", 0.1009, 0.1692, 0.5837], ["Sr", 0.4816, 0.5885, 0.5291], ["O", 0.3968, 0.9822, 0.1153], ["Sr", 0.3642, 0.2119, 0.9369], ["Sr", 0.9221, 0.479, 0.4439], ["N", 0.4419, 0.5513, 0.9285], ["La", 0.849, 0.3514, 0.9474], ["Sr", 0.225, 0.3365, 0.4416], ["O", 0.0768, 0.9993, 0.8032], ["O", 0.9659, 0.2794, 0.8106], ["Sr", 0.8421, 0.2521, 0.6778], ["O", 0.8575, 0.883, 0.5668], ["Sr", 0.2603, 0.9613, 0.997], ["La", 0.354, 0.5791, 0.2942], ["Sr", 0.6111, 0.184, 0.8418], ["O", 0.149, 0.785, 0.9679], ["Sr", 0.2638, 0.2028, 0.205], ["La", 0.8366, 0.9809, 0.3988], ["La", 0.5899, 0.4633, 0.8623], ["O", 0.9708, 0.5199, 0.2742], ["Sr", 0.7681, 0.8415, 0.1724], ["Sr", 0.3067, 0.7957, 0.5403], ["La", 0.9757, 0.2117, 0.4518], ["La", 0.0535, 0.1572, 0.923], ["O", 0.9322, 0.4966, 0.9883], ["Sr", 0.6123, 0.8194, 0.4338], ["O", 0.1504, 0.0969, 0.0745], ["N", 0.4177, 0.2756, 0.1149], ["Sr", 0.9378, 0.7533, 0.465], ["N", 0.3371, 0.6971, 0.1515], ["Sr", 0.4692, 0.0877, 0.4898], ["O", 0.1651, 0.5338, 0.0695], ["O", 0.0719, 0.4167, 0.5347], ["Sr", 0.8115, 0.6313, 0.9178], ["Sr", 0.079, 0.5755, 0.9187], ["Sr", 0.1517, 0.698, 0.1394], ["O", 0.8954, 0.9784, 0.131], ["N", 0.6234, 0.1116, 0.0164], ["Sr", 0.6913, 0.9986, 0.6138], ["Sr", 0.1142, 0.8136, 0.7745], ["Sr", 0.5393, 0.9315, 0.9977], ["O", 0.0176, 0.016, 0.4301], ["O", 0.5486, 0.1058, 0.6761], ["Sr", 0.4476, 0.3378, 0.3352], ["Sr", 0.1968, 0.0664, 0.4471], ["O", 0.545, 0.2632, 0.4749], ["O", 0.3574, 0.6504, 0.6522], ["O", 0.5363, 0.4786, 0.6673], ["Sr", 0.4746, 0.2996, 0.6432], ["N", 0.9408, 0.2275, 0.0596], ["Sr", 0.2316, 0.0931, 0.7227], ["Sr", 0.7764, 0.7529, 0.6792], ["O", 0.8659, 0.7256, 0.0714], ["O", 0.4265, 0.7333, 0.4018], ["Sr", 0.3361, 0.4569, 0.0792], ["O", 0.114, 0.724, 0.5814], ["La", 0.7013, 0.2152, 0.4117], ["La", 0.1213, 0.3331, 0.7033], ["O", 0.3111, 0.9804, 0.5814], ["Sr", 0.7207, 0.4799, 0.6392], ["N", 0.5941, 0.8228, 0.6248], ["Sr", 0.3494, 0.4788, 0.77], ["O", 0.8195, 0.3404, 0.5135], ["O", 0.847, 0.1116, 0.5591], ["O", 0.5885, 0.8105, 0.1365], ["Sr", 0.9986, 0.6036, 0.6767], ["O", 0.7266, 0.3354, 0.7904], ["O", 0.099, 0.2191, 0.3205], ["Sr", 0.9868, 0.0035, 0.6234], ["O", 0.3492, 0.4866, 0.4558], ["O", 0.4777, 0.3157, 0.8345], ["O", 0.1512, 0.5106, 0.7555], ["N", 0.6512, 0.0249, 0.4217], ["Sr", 0.3349, 0.7086, 0.9568], ["O", 0.8522, 0.612, 0.5608], ["N", 0.6997, 0.4712, 0.0204], ["La", 0.0072, 0.1069, 0.1912], ["O", 0.3365, 0.1739, 0.3769], ["O", 0.7973, 0.8098, 0.3515], ["Sr", 0.9637, 0.8523, 0.9791], ["O", 0.3472, 0.0447, 0.856], ["O", 0.6401, 0.249, 0.2468], ["N", 0.951, 0.7262, 0.8134], ["Sr", 0.5129, 0.1156, 0.173], ["O", 0.6933, 0.6071, 0.7775], ["Sr", 0.8466, 0.5579, 0.1492], ["Sr", 0.5194, 0.6969, 0.7575], ["O", 0.8633, 0.1513, 0.3179]]}, "structure_after_r2scan": {"lattice_angstrom": [[12.939, 0.113, 0.066], [0.113, 12.799, -0.026], [0.066, -0.026, 12.678]], "sites_fractional": [["La", 0.5862, 0.3812, 0.1359], ["O", 0.2899, 0.3622, 0.6405], ["N", 0.4818, 0.5145, 0.2209], ["Sr", 0.416, 0.868, 0.2317], ["Sr", 0.2285, 0.5528, 0.5711], ["Sr", 0.5612, 0.6359, 0.0866], ["Sr", 0.0697, 0.4329, 0.1666], ["Sr", 0.4582, 0.9595, 0.7228], ["O", 0.3708, 0.8232, 0.8499], ["O", 0.2349, 0.3765, 0.2467], ["O", 0.1942, 0.2442, 0.8533], ["Sr", 0.7787, 0.1488, 0.1324], ["O", 0.1305, 0.18, 0.5879], ["Sr", 0.4938, 0.5682, 0.5252], ["O", 0.3812, 0.0158, 0.1177], ["Sr", 0.36, 0.2208, 0.9445], ["Sr", 0.9267, 0.4414, 0.4398], ["N", 0.4499, 0.5621, 0.9394], ["La", 0.855, 0.3699, 0.9619], ["Sr", 0.2101, 0.3239, 0.4399], ["O", 0.1114, 0.9872, 0.8334], ["O", 0.9703, 0.2942, 0.8174], ["Sr", 0.8403, 0.2219, 0.7111], ["O", 0.833, 0.8427, 0.5174], ["Sr", 0.246, 0.9629, 0.9913], ["La", 0.3516, 0.6127, 0.2997], ["Sr", 0.6045, 0.1776, 0.8539], ["O", 0.1366, 0.7729, 0.9631], ["Sr", 0.2738, 0.1849, 0.2016], ["La", 0.8385, 0.9615, 0.3621], ["La", 0.5923, 0.462, 0.8653], ["O", 0.9637, 0.5578, 0.2824], ["Sr", 0.7381, 0.8738, 0.1225], ["Sr", 0.3407, 0.7963, 0.5486], ["La", 0.9735, 0.1646, 0.4909], ["La", 0.0555, 0.1667, 0.9296], ["O", 0.9434, 0.5146, 0.0103], ["Sr", 0.6194, 0.8163, 0.423], ["O", 0.1451, 0.102, 0.0776], ["N", 0.4351, 0.2802, 0.1226], ["Sr", 0.8936, 0.7013, 0.4018], ["N", 0.2896, 0.7467, 0.1842], ["Sr", 0.4767, 0.0883, 0.4857], ["O", 0.1772, 0.5545, 0.0706], ["O", 0.0764, 0.4355, 0.5393], ["Sr", 0.8185, 0.637, 0.9011], ["Sr", 0.0813, 0.5897, 0.9181], ["Sr", 0.1139, 0.7153, 0.1492], ["O", 0.8811, 0.9911, 0.1797], ["N", 0.6417, 0.0724, 0.0196], ["Sr", 0.7019, 0.9868, 0.6055], ["Sr", 0.1906, 0.8066, 0.7764], ["Sr", 0.5001, 0.9454, 0.9808], ["O", 0.0158, 0.9914, 0.4384], ["O", 0.5673, 0.1088, 0.6737], ["Sr", 0.4301, 0.3444, 0.3349], ["Sr", 0.2021, 0.0546, 0.4508], ["O", 0.5396, 0.2667, 0.4681], ["O", 0.3736, 0.6365, 0.6517], ["O", 0.5487, 0.4625, 0.6649], ["Sr", 0.4724, 0.2959, 0.6452], ["N", 0.9453, 0.2429, 0.0709], ["Sr", 0.2333, 0.0926, 0.7294], ["Sr", 0.7638, 0.7311, 0.6576], ["O", 0.8542, 0.7547, 0.0377], ["O", 0.4421, 0.7426, 0.3966], ["Sr", 0.3369, 0.4497, 0.0946], ["O", 0.1488, 0.746, 0.5935], ["La", 0.7021, 0.2154, 0.413], ["La", 0.1232, 0.3446, 0.7054], ["O", 0.3264, 0.9854, 0.5866], ["Sr", 0.7327, 0.4566, 0.6465], ["N", 0.58, 0.8223, 0.6237], ["Sr", 0.3496, 0.4816, 0.7808], ["O", 0.8273, 0.3084, 0.5393], ["O", 0.8737, 0.0653, 0.6154], ["O", 0.5529, 0.8202, 0.1098], ["Sr", 0.0141, 0.6223, 0.6495], ["O", 0.727, 0.3247, 0.8177], ["O", 0.0996, 0.1943, 0.3463], ["Sr", 0.9822, 0.9062, 0.6113], ["O", 0.3485, 0.4907, 0.4409], ["O", 0.4743, 0.3184, 0.839], ["O", 0.1537, 0.525, 0.7568], ["N", 0.6602, 0.0247, 0.4092], ["Sr", 0.3194, 0.7015, 0.9943], ["O", 0.8461, 0.5816, 0.5435], ["N", 0.7063, 0.4882, 0.0281], ["La", 0.0098, 0.122, 0.2074], ["O", 0.3398, 0.1625, 0.3778], ["O", 0.7711, 0.7825, 0.2933], ["Sr", 0.9699, 0.8601, 0.9235], ["O", 0.3745, 0.0578, 0.8637], ["O", 0.6566, 0.2542, 0.2429], ["N", 0.9353, 0.743, 0.7742], ["Sr", 0.5287, 0.118, 0.176], ["O", 0.6889, 0.6003, 0.7752], ["Sr", 0.8365, 0.6009, 0.149], ["Sr", 0.5059, 0.699, 0.7678], ["O", 0.866, 0.1516, 0.3402]]}, "run_times": ["r²SCAN and HSE06 on the channel in our DFT code, 2 runs (3 to 12 atoms): 8 to 30 s each on 16 vCPUs (AMD EPYC, Intel Xeon).", "melt, quench and vibrations of the glass with PET-MAD, 6 runs (100 atoms): 963 to 1,903 s each on 4 vCPUs (AMD EPYC, Intel Xeon).", "r²SCAN relaxation of the glass in our DFT code, 6 runs (100 atoms): 380 to 931 s each on 16 vCPUs (AMD EPYC, Intel Xeon).", "levels of the glass in our DFT code, once with HSE06 and twice with dielectric-dependent PBE0, 6 runs (100 atoms): 345 to 885 s each on 16 vCPUs (AMD EPYC, Intel Xeon).", "melt and quench of the film with PET-MAD, 16 runs (122 atoms): 843 to 2,478 s each on 4 vCPUs (AMD EPYC, Intel Xeon).", "relaxation of the sheet on the film with PET-MAD and D3, 16 runs (158 atoms): 174 to 564 s each on 4 vCPUs (AMD EPYC, Intel Xeon).", "r²SCAN+rVV10 relaxation of the stack in our DFT code, 16 runs (158 atoms): 90 to 187 s each on 16 vCPUs (AMD EPYC, Intel Xeon)."]}